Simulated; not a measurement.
{"formula": "NaTl2PaSe4", "space_group": "P2/m", "property": "Bader charges", "method": {"name": "r²SCAN+rVV10, with Bader's analysis of the density", "program": "our DFT code", "known_error": "In our tests on over 100 crystals, our DFT code's and VASP's mean charges of an element differed by 0.01 e in the median, and by about 0.3 e at most, in perchlorates, where our DFT code's match a calculation with all the electrons."}, "notes": ["Sites are numbered by element in the order of the structure's list, and are given only where an element's atoms differ by 0.05 e or more.", "A Bader charge is not an oxidation state: in a salt it's usually smaller, and in an alloy it also counts how the atoms share the space.", "Our own script averages the atoms' charges, and gives any maximum of the density on a bond between two like atoms of a non-metal or metalloid to those atoms.", "The values leave out spin–orbit coupling.", "The remaining notes are on the crystal's structure and ground state.", "Few compounds of Pa have been made, so a missing competing phase is likelier than usual.", "Without spin–orbit coupling, a narrow gap in r²SCAN+rVV10 of a compound of Sb, Te, Hg or Tl can be too wide as well as too narrow.", "With spin–orbit coupling a gap in r²SCAN+rVV10 is usually too narrow, so it needn't be nearer the real one than the gap without."], "structure": {"cell": {"a": 7.142, "b": 4.233, "c": 7.959, "beta": 107.1}, "sites": [["Na", "1a", 0, 0, 0], ["Tl", "1f", 0, 0.5, 0.5], ["Tl", "1g", 0.5, 0, 0.5], ["Pa", "1e", 0.5, 0.5, 0], ["Se", "2m", 0.2798, 0, 0.7954], ["Se", "2n", 0.2644, 0.5, 0.2086]], "relaxed_in": "r²SCAN+rVV10", "starting_structure": "a calculated one from the Alexandria database"}, "values": {"mean_charges_e": {"Na": 0.85, "Tl": 0.56, "Pa": 2.13, "Se": -1.03}, "charges_of_unlike_sites_e": {"Tl1": 0.59, "Tl2": 0.53}, "mean_basin_volumes_Å3": {"Na": 9.3, "Tl": 30.9, "Pa": 20.4, "Se": 34.6}}, "ground_state": {"method": "r²SCAN+rVV10", "program": "our DFT code", "energy_above_hull_meV_per_atom": 0, "magnetic_order": "none"}, "run_times": {"this_property": ["Our DFT code, r²SCAN+rVV10 single point with Bader charges (8 atoms, 168 k-points): 39 s on 4 vCPUs (Intel Xeon)."]}}